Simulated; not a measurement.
{"formula": "K3Pb2PaS6", "space_group": "C2/m", "property": "band gap", "method": {"name": "HSE06, without phonons or spin–orbit coupling, but for the values that name the coupling", "program": "dft", "known_error": "In our three tests on gaps that end in an empty f level, HSE06 without spin–orbit coupling lay 0 to 1.1 eV above the measured optical gap."}, "notes": ["The change that spin–orbit coupling makes to the gap is from HSE06 made self-consistent with it.", "Coordinates of k are in the reciprocal axes of the conventional cell.", "The remaining notes are on the crystal's structure and ground state.", "Few compounds of Pa have been made, so a missing competing phase is likelier than usual."], "values": {"band_gap_eV": 2.68, "gap_type": "indirect", "valence_top_at": "Γ", "conduction_bottom_at": "zone-boundary point k = (0.5, 0.5, 0)", "least_direct_gap_eV": 2.76, "least_direct_gap_at": "zone-boundary point k = (0.5, 0.5, 0)", "band_gap_with_spin_orbit_eV": 2.56, "least_direct_gap_with_spin_orbit_eV": 2.64}, "structure": {"cell": {"a": 7.301, "b": 12.615, "c": 7.555, "beta": 108.76}, "sites": [["K", "2a", 0, 0, 0], ["K", "4g", 0, 0.3242, 0], ["Pb", "4h", 0, 0.1653, 0.5], ["Pa", "2d", 0, 0.5, 0.5], ["S", "4i", 0.2698, 0, 0.712], ["S", "8j", 0.2214, 0.3485, 0.7102]], "relaxed_in": "r²SCAN+rVV10", "starting_structure": "a calculated one from the Alexandria database"}, "ground_state": {"method": "r²SCAN+rVV10", "program": "dft", "energy_above_hull_meV_per_atom": 0, "band_gap_eV": 1.84, "band_gap_with_spin_orbit_eV": 1.68, "magnetic_order": "none"}, "run_times": {"this_property": ["HSE06 single point with band energies, 2 runs (12 atoms): 56 s (18 k-points, bands at 2 k-points) and 2.2 min (30 k-points, bands at 5 k-points) on 16 vCPUs (Intel Xeon).", "HSE06+SOC single point with band energies (12 atoms, 18 k-points, bands at 2 k-points): 8.2 min on 16 vCPUs (Intel Xeon).", "Together these used 3.0 vCPU-hours."]}}